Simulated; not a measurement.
{"formula": "CrTi2Se4", "space_group": "C2/m", "property": "plasma frequency and Fermi velocity", "method": {"name": "r²SCAN", "program": "The DFT code and BoltzTraP2 26.3.1", "known_error": "In our tests on 28 metals, its plasma frequencies missed the measured ones by 13% in the median and were mostly too high, most of all in the magnets Fe and FeSn, at 1.7 and 2.6 times the measured."}, "notes": ["BoltzTraP2 interpolated the bands from 9181 irreducible k-points. The sums over the Fermi surface are at 300 K, without spin–orbit coupling. The plasma frequency is Drude's, unscreened. All electrons are taken to have one mean free path λ, which isn't calculated. Correlations that make electrons heavier are left out.", "These are the figures of the magnetic order that is given, and can change much with that order.", "The remaining notes are on the crystal's structure and ground state.", "Without a U, r²SCAN can turn an insulating sulfide or selenide with moments into a metal, as r²SCAN did GaV₄S₈ in our tests, though most such metals had no gap in HSE06 either.", "r²SCAN can give a metal moments that are too large, or that the real one lacks, and can choose the wrong order."], "caution": "Some of these results are doubtful; see the notes after them.", "structure": {"cell": {"a": 13.482, "b": 3.613, "c": 6.483, "beta": 115.59}, "sites": [["Cr", "2a", 0, 0, 0], ["Ti", "4i", 0.259, 0, 0.2977], ["Se", "4i", 0.1144, 0, 0.4526], ["Se", "4i", 0.3643, 0, 0.0195]], "relaxed_in": "r²SCAN", "starting_structure": "a calculated one from the Materials Project"}, "values": {"plasma_frequency_eV": 1.0, "rms_fermi_velocity_1e5_m_per_s": 1.92, "resistivity_times_mean_free_path_1e-16_ohm_m2": 104, "lowest_plasma_frequency_eV": 0.79, "highest_plasma_frequency_eV": 1.15, "resistivity_times_mean_free_path_along_best_axis_1e-16_ohm_m2": 77.4, "resistivity_times_mean_free_path_along_worst_axis_1e-16_ohm_m2": 153, "spin_polarisation_of_current_percent": 91}, "ground_state": {"method": "r²SCAN", "program": "dft", "energy_above_hull_meV_per_atom": 0, "magnetic_order": "ferromagnetic"}, "notes_on_the_results": {"notes": ["The plasma frequency is 1.15 eV along b, 1.02 at 2° from the normal to the bc plane and 0.79 at 2° from c, with a root mean square of 1.00.", "The resistivity times λ is 77.4 × 10⁻¹⁶ Ω m² along b, 106 at 2° from the normal to the bc plane and 153 at 2° from c, with a harmonic mean of 104.", "The mean plasma frequency is 0.98 eV for the majority spin and 0.21 eV for the minority spin, which add in squares. In these sums the two spins have 0.20 and 0.01 states per eV and atom, with root-mean-square velocities of 1.94 and 1.69 × 10⁵ m/s. With one relaxation time, the current's spin polarisation is 91%, in favour of the majority spin.", "In this method it has few carriers, whose number rests on a slight overlap of the bands, so these figures are only rough."]}, "run_times": {"this_property": ["r²SCAN single point with band energies, 11 runs (7 atoms, 648 k-points, spin-polarised): from 27 s (bands at 146 k-points) to 49 s (bands at 791 k-points) on 16 vCPUs, summing to 6.9 min.", "BoltzTraP2, band interpolation and Boltzmann transport, 4 runs (7 atoms, 8 bands): from 4 s (146 irreducible k-points) to 61 s (3,162 irreducible k-points) on 4 vCPUs (AMD EPYC), summing to 75 s.", "BoltzTraP2, band interpolation and Boltzmann transport (7 atoms, 8 bands, 9,181 irreducible k-points): 4.5 min on 32 vCPUs (AMD EPYC).", "r²SCAN single point with band energies, 12 runs (7 atoms, 648 k-points, spin-polarised): from 29 s (bands at 320 k-points) to 49 s (bands at 835 k-points) on 16 vCPUs (AMD EPYC), summing to 7.2 min.", "Together these used 6.2 vCPU-hours."]}}